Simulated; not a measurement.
{"material": "amorphous B₅₂Si₄₈ oxynitride with 41% N", "family": "silicate glasses and oxynitrides", "design": {"base": "Si", "second": "B", "second_percent": 52, "third": null, "third_percent": 0, "fourth": null, "fourth_percent": 0, "nitrogen": 41}, "nominal_atomic_percent": {"B": 21.28, "N": 24.22, "O": 34.86, "Si": 19.64}, "method": "One cell of this glass, which learned potentials quenched from the melt and DFT then relaxed. One cell's values scatter about the glass's. Springs kept the hot anions from pairing. So fast a quench leaves more disorder than a real glass has, and the composition may really crystallise or unmix. VASP then calculated the cells in r²SCAN+rVV10 at one k-point, without spin. A cell counts as relaxed if no force is over 0.15 eV/Å. A learned potential proposes how the ions follow a strain or a field, and directions in which it slides are pinned. That can leave one cell's modulus a fifth too high. The moduli are Voigt's averages, an upper bound. Neighbours are counted within 1.32 times the cation's usual distance to its three nearest anions, and their means are over the cations. The mean bond length averages each kind of bond's median. The formation energy is from the elements' crystals and molecules, whose runs had their own cutoff and k-meshes, with no correction. The electrons' responses are plain r²SCAN's. The spectrum is of independent electrons on a finer mesh, with the empty bands raised by HSE06's shift. Tauc's line is fitted where α is 30,000 to 200,000 per cm, and no gap is given where it ends well below the cells' lowest transitions. The index is at 633 nm, from ε∞ in a finite field, with that spectrum's dispersion.", "check_against_measurements": {"summary": "Against measurements on dense films and bulk glasses of oxides and oxynitrides, this method's mean error, and its root-mean-square error in a change, were: density 1% low and 5% (45 cases); Young's modulus 18% low and 21% (29 cases); index 1% high and 3% (34 cases); dielectric constant κ 3% low and 37% (76 cases); Tauc gap 13% low and 23% (31 cases, and 1 with no value). Over amorphous materials of all sorts, they were 1% high and 2% for 50 bond lengths, and 1% high and 13% for 53 coordination numbers. No formation energy or thermal conductivity was compared.", "properties": {"density": {"bar": "met", "least_change_taken_as_resolved": "12%"}, "Young's modulus": {"bar": "missed, with an error in a change of 21% (23% among films), against a bar of 11% and 64% for predicting no change", "least_change_taken_as_resolved": "26%"}, "refractive index": {"bar": "missed, with an error in a change of 4.1% among films, against a bar of 3.5% and 19% for predicting no change", "least_change_taken_as_resolved": "7%"}, "dielectric constant κ": {"bar": "missed, with an error in a change of 37% (45% among films), against a bar of 15% and 90% for predicting no change", "least_change_taken_as_resolved": "57%"}, "Tauc gap": {"bar": "missed, with an error in a change of 23%, against a bar of 9% and 39% for predicting no change", "least_change_taken_as_resolved": "26%"}, "mean bond length": {"bar": "missed, with an error in a change of 2.7% among films, against a bar of 2% and 22% for predicting no change", "least_change_taken_as_resolved": "4%"}, "mean coordination number": {"bar": "missed, with an error in a change of 13% (15% among films), against a bar of 10% and 69% for predicting no change", "least_change_taken_as_resolved": "17%"}}}, "caution": "Some of these results are doubtful; see the notes after them.", "atoms_in_the_cell": {"B": 22, "N": 24, "O": 35, "Si": 19}, "density_g_per_cm3": 2.226, "youngs_modulus_gpa": 67.502, "mean_coordination": 3.341, "mean_bond_length_angstrom": 1.551, "formation_energy_ev_per_atom": -1.935, "static_dielectric_constant": 4.576, "refractive_index": 1.658, "tauc_gap_ev": 5.451, "bulk_modulus_gpa": 46.401, "shear_modulus_gpa": 26.839, "electronic_dielectric_constant": 2.694, "hse06_gap_between_levels_at_gamma_ev": 4.68, "failures": [], "structure_from_the_learned_potential": {"cubic_cell_side_angstrom": 10.748, "positions_angstrom": {"B": [[0.363, 5.889, 2.26], [8.5, 7.442, 9.286], [3.725, 0.9, 10.157], [6.488, 1.159, 1.684], [7.44, 6.37, 6.504], [5.8, 5.794, 2.046], [9.323, 8.073, 5.021], [5.484, 3.899, 6.557], [1.769, 5.053, 9.406], [1.925, 9.389, 7.07], [6.984, 1.891, 5.726], [10.405, 1.67, 0.192], [1.008, 0.962, 6.454], [9.42, 1.848, 6.418], [8.454, 3.044, 9.818], [10.482, 3.656, 3.021], [8.981, 9.381, 2.994], [0.706, 0.482, 2.284], [3.69, 7.953, 3.76], [9.761, 5.803, 6.264], [5.917, 8.489, 6.558], [0.053, 9.692, 9.643]], "N": [[9.391, 9.183, 5.928], [5.421, 8.787, 7.918], [1.032, 8.179, 7.053], [4.576, 6.133, 1.278], [5.272, 8.555, 0.063], [1.396, 10.68, 3.195], [5.141, 3.967, 10.654], [6.781, 3.188, 6.301], [9.532, 3.043, 7.176], [6.619, 7.306, 6.307], [8.197, 1.19, 6.013], [0.291, 5.268, 6.709], [10.396, 10.087, 8.476], [4.901, 3.893, 7.838], [7.498, 3.614, 8.985], [10.443, 1.07, 1.527], [10.476, 1.066, 5.849], [8.995, 10.687, 3.602], [4.858, 0.258, 9.475], [1.331, 2.102, 7.34], [9.334, 2.486, 10.535], [1.059, 3.884, 8.995], [1.764, 10.476, 6.087], [8.408, 5.4, 6.718]], "O": [[3.073, 1.939, 9.61], [8.967, 8.228, 3.721], [7.163, 7.182, 9.253], [2.667, 4.545, 4.474], [6.091, 4.514, 2.382], [0.71, 1.367, 10.109], [10.176, 4.968, 2.705], [9.079, 9.223, 1.638], [0.331, 9.123, 0.031], [1.65, 6.261, 8.789], [5.42, 1.98, 1.754], [5.692, 9.385, 5.51], [4.683, 6.425, 9.328], [4.985, 4.673, 5.539], [7.707, 1.632, 1.958], [10.741, 7.104, 1.769], [9.492, 2.775, 3.37], [6.055, 1.288, 4.899], [2.871, 9.53, 8.072], [6.28, 10.639, 1.225], [6.463, 6.984, 2.28], [3.531, 3.626, 2.124], [2.713, 8.596, 4.448], [9.788, 6.839, 5.38], [9.228, 7.672, 8.155], [2.656, 4.987, 10.442], [9.11, 7.372, 10.502], [1.03, 3.216, 2.969], [1.696, 5.62, 2.299], [3.608, 0.266, 0.635], [4.127, 6.72, 4.16], [2.895, 6.227, 6.466], [4.555, 0.483, 6.873], [4.25, 8.537, 2.625], [3.811, 0.187, 4.332]], "Si": [[2.348, 10.206, 4.471], [5.639, 7.747, 9.281], [5.786, 3.654, 9.152], [4.19, 5.448, 10.539], [5.052, 3.513, 1.588], [4.404, 10.169, 8.07], [9.127, 1.365, 2.629], [3.681, 5.564, 5.222], [5.136, 7.711, 1.548], [8.027, 3.814, 7.273], [1.475, 6.524, 7.191], [0.381, 3.653, 7.417], [1.595, 2.246, 9.047], [5.035, 0.135, 5.364], [9.235, 0.009, 5.289], [2.297, 4.241, 2.943], [9.982, 8.147, 0.845], [5.049, 10.225, 0.247], [10.191, 8.788, 7.415]]}}, "structure_relaxed_by_dft": {"cubic_cell_side_angstrom": 10.755, "positions_angstrom": {"B": [[0.421, 5.918, 2.215], [8.509, 7.48, 9.268], [3.724, 0.912, 10.169], [6.499, 1.123, 1.685], [7.416, 6.367, 6.506], [5.815, 5.788, 2.089], [9.341, 8.095, 4.99], [5.468, 3.861, 6.627], [1.768, 5.062, 9.427], [1.899, 9.41, 7.083], [6.977, 1.885, 5.739], [10.467, 1.694, 0.162], [1.004, 0.986, 6.413], [9.434, 1.872, 6.378], [8.51, 3.098, 9.852], [10.481, 3.683, 2.944], [9.031, 9.392, 2.942], [0.738, 0.461, 2.24], [3.663, 7.926, 3.798], [9.741, 5.821, 6.276], [5.881, 8.473, 6.576], [0.07, 9.777, 9.601]], "N": [[9.399, 9.219, 5.883], [5.37, 8.762, 7.937], [1.012, 8.199, 7.069], [4.592, 6.105, 1.303], [5.201, 8.536, 0.08], [1.374, 10.623, 3.17], [5.138, 3.919, 10.723], [6.77, 3.162, 6.355], [9.536, 3.047, 7.173], [6.573, 7.287, 6.308], [8.211, 1.206, 5.972], [0.268, 5.294, 6.733], [10.371, 10.131, 8.435], [4.898, 3.816, 7.912], [7.522, 3.632, 9.026], [10.495, 1.08, 1.485], [10.495, 1.115, 5.773], [9.008, 10.703, 3.545], [4.846, 0.233, 9.5], [1.324, 2.113, 7.315], [9.436, 2.571, 10.536], [1.096, 3.889, 8.979], [1.726, 10.478, 6.08], [8.394, 5.405, 6.741]], "O": [[3.093, 1.956, 9.608], [9.03, 8.237, 3.673], [7.167, 7.252, 9.316], [2.668, 4.512, 4.563], [6.109, 4.509, 2.435], [0.735, 1.346, 10.06], [10.205, 4.986, 2.558], [9.146, 9.226, 1.584], [0.377, 9.174, 10.719], [1.612, 6.282, 8.833], [5.457, 1.965, 1.862], [5.664, 9.382, 5.531], [4.726, 6.363, 9.365], [4.98, 4.68, 5.637], [7.757, 1.567, 1.815], [0.108, 7.129, 1.672], [9.473, 2.807, 3.27], [6.031, 1.285, 4.921], [2.827, 9.589, 8.101], [6.234, 10.61, 1.25], [6.452, 7.001, 2.315], [3.55, 3.628, 2.205], [2.681, 8.572, 4.481], [9.761, 6.856, 5.392], [9.179, 7.715, 8.099], [2.654, 4.988, 10.467], [9.199, 7.383, 10.441], [1.027, 3.238, 3.0], [1.748, 5.65, 2.399], [3.587, 0.29, 0.655], [4.107, 6.698, 4.216], [2.888, 6.232, 6.537], [4.538, 0.475, 6.888], [4.214, 8.503, 2.655], [3.783, 0.16, 4.342]], "Si": [[2.316, 10.186, 4.468], [5.616, 7.735, 9.308], [5.802, 3.62, 9.22], [4.199, 5.407, 10.582], [5.069, 3.491, 1.658], [4.383, 10.167, 8.087], [9.156, 1.366, 2.56], [3.674, 5.556, 5.297], [5.112, 7.694, 1.572], [8.028, 3.813, 7.303], [1.45, 6.549, 7.23], [0.373, 3.67, 7.419], [1.626, 2.251, 9.012], [5.011, 0.127, 5.375], [9.251, 0.04, 5.238], [2.31, 4.244, 3.02], [10.061, 8.169, 0.777], [5.002, 10.206, 0.268], [10.168, 8.828, 7.386]]}}, "notes_on_the_results": {"known_limit": "Over the 6 cells of amorphous B₅₂Si₄₈ oxynitride with 41% N, 17 of the 126 B atoms have only two neighbours. The learned potential's fast quench often leaves such atoms, so boron's coordination here, and the properties that depend on it, needn't be a real glass's."}, "run_times": ["melt and quench on the learned potential PET-MAD-S 1.6 (with VASP's single points, to correct its pressure), 6 runs (98 to 100 atoms): 7,030 to 7,674 s each on 4 vCPUs (AMD EPYC).", "r²SCAN+rVV10 relaxation in VASP, 6 runs (98 to 100 atoms): 192 to 455 s each on 16 vCPUs (AMD EPYC, Intel Xeon).", "r²SCAN response to a field in VASP, 4 runs (98 to 100 atoms): 442 to 980 s each on 16 vCPUs (AMD EPYC, Intel Xeon).", "r²SCAN+rVV10 force constants in VASP, 4 runs (98 to 100 atoms): 464 to 616 s each on 16 vCPUs (AMD EPYC).", "r²SCAN+rVV10 elastic constants in VASP, 6 runs (98 to 100 atoms): 476 to 1,216 s each on 16 vCPUs (AMD EPYC, Intel Xeon).", "HSE06 levels in VASP, 4 runs (98 to 100 atoms): 79 to 143 s each on 16 vCPUs (AMD EPYC, Intel Xeon).", "r²SCAN optical spectrum in VASP, 4 runs (98 to 100 atoms): 254 to 568 s each on 16 vCPUs (AMD EPYC, Intel Xeon)."]}